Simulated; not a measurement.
{"formula": "La3PtAu3", "space_group": "C2/m", "property": "electric field gradients and quadrupole couplings", "method": {"name": "r²SCAN", "program": "dft", "known_error": "These runs use's own PAW data, which differ from the ground state's."}, "notes": ["The gradients are for atoms at rest. Vzz is the tensor's principal value of largest size. A coupling is the size of eQVzz/h, for the isotope's tabulated quadrupole moment Q (Stone, IAEA, INDC(NDS)-0833, 2021). A site's number counts its element's sites in the structure's order.", "Spin–orbit coupling is left out, which can move the gradients at and beside Pt and Au. In our tests it moved some heavy elements' by next to nothing, and Bi's in Bi₂Se₃ by over half.", "At La1, La2, La3 and Pt, a coarser mesh of k-points may change the gradient by up to a quarter, or by 0.04 × 10²¹ V/m² where it is small.", "We haven't compared a gradient at Pt with measurement, so the known error doesn't cover it."], "caution": "Some of these results are doubtful; see the notes after them.", "values": {"sites": {"La1": {"Vzz_1e21_V_per_m2": 4.86, "asymmetry": 0.08, "isotope": "139La", "quadrupole_coupling_size_MHz": 24.2, "highest_NQR_line_MHz": 5.19}, "La2": {"Vzz_1e21_V_per_m2": 4.31, "asymmetry": 0.73, "isotope": "139La", "quadrupole_coupling_size_MHz": 21.5, "highest_NQR_line_MHz": 4.34}, "La3": {"Vzz_1e21_V_per_m2": -3.57, "asymmetry": 0.49, "isotope": "139La", "quadrupole_coupling_size_MHz": 17.8, "highest_NQR_line_MHz": 3.72}, "Pt": {"Vzz_1e21_V_per_m2": -32.0, "asymmetry": 0.8}, "Au1": {"Vzz_1e21_V_per_m2": 29.3, "asymmetry": 0.73, "Vzz_axis": "at 84° to its shortest bond (to Pt)", "isotope": "197Au", "quadrupole_coupling_size_MHz": 388, "highest_NQR_line_MHz": 211}, "Au2": {"Vzz_1e21_V_per_m2": -13.2, "asymmetry": 0.98, "isotope": "197Au", "quadrupole_coupling_size_MHz": 174, "highest_NQR_line_MHz": 99.9}, "Au3": {"Vzz_1e21_V_per_m2": -22.7, "asymmetry": 0.48, "Vzz_axis": "towards a neighbouring Pt", "isotope": "197Au", "quadrupole_coupling_size_MHz": 301, "highest_NQR_line_MHz": 156}}}, "structure": {"cell": {"a": 11.312, "b": 4.112, "c": 16.404, "beta": 106.65}, "sites": [["La", "4i", 0.0611, 0, 0.3966], ["La", "4i", 0.1008, 0, 0.9225], ["La", "4i", 0.2393, 0, 0.2327], ["Pt", "4i", 0.2677, 0, 0.6384], ["Au", "4i", 0.3771, 0, 0.4498], ["Au", "4i", 0.3797, 0, 0.9254], ["Au", "4i", 0.4889, 0, 0.7731]], "relaxed_in": "r²SCAN", "starting_structure": "a calculated one from the Alexandria database"}, "ground_state": {"method": "r²SCAN", "program": "dft", "energy_above_hull_meV_per_atom": 27, "magnetic_order": "none"}, "notes_on_the_results": {"notes": ["By Löwdin's projections in the DFT code, Au1's d orbitals hold 9.63 electrons, and dxy + dx²−y² − (dxz + dyz)/2 − dz² is −0.01, with z along the axis of Vzz; Au2's d orbitals hold 9.58 electrons, and dxy + dx²−y² − (dxz + dyz)/2 − dz² is +0.01, with z along the axis of Vzz; Au3's d orbitals hold 9.59 electrons, and dxy + dx²−y² − (dxz + dyz)/2 − dz² is +0.03, with z along the axis of Vzz. These counts move charge from anions to cations, so they compare only between sites with like neighbours, and to about 0.03 electron. A positive imbalance makes Vzz more positive, but uneven p orbitals, which aren't counted, often outweigh it.", "The gradient at Pt is what is left of large parts that cancel.", "The gradient at Au1, Au2 and Au3 is less sure than the known error says. Those of linear gold(I) were 11 to 38% too small, and those of square-planar gold(III) up to 1.9 mm/s off, most of all where the measured one is near zero.", "Where the asymmetry is near 1, Vzz's sign and axis say little."]}, "run_times": {"this_property": ["r²SCAN single point with electric field gradients (14 atoms, 540 k-points): 2.1 min on 16 vCPUs (Intel Xeon).", "r²SCAN single point with electric field gradients on a coarser k-mesh as a check (14 atoms, 288 k-points): 1.8 min on 4 vCPUs (Intel Xeon).", "r²SCAN single point (14 atoms, 288 k-points): 44 s on 16 vCPUs (AMD EPYC).", "Together these used 53 vCPU-minutes."]}}